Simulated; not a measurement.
{"what": "The passage of one CH₄ molecule from the gas through graphene with a ten-atom hole (two fused rings) whose 8 rim atoms each carry one H.", "series": ["Gases through graphene with a ten-atom hole (two fused rings) whose 8 rim atoms each carry one H (the gas changes)", "CH₄ through openings in graphene (the opening changes)", "CH₄ through sheets with a ten-atom hole (two fused rings) whose 8 rim atoms each carry one H (the sheet changes)"], "method": "Plane-wave PAW DFT in VASP 6.6.1, with Gaussian smearing of 0.05 eV, and a correction of the energy for the cell's dipole. Structures, and every value that names no other method, are from r²SCAN+rVV10 on a shifted 2×2 k-mesh, at its own lattice constant. Structures, paths and vibrations are on quicker settings (450 eV, coarser grids and softer datasets), and the values under energies are single points at 500 eV. At each minimum and top the next lower total moment was tried too. So was the next higher, if the free guest and the empty sheet have that much, if moments were opposed, or if the gap for turning a spin was under 1.2 eV. Where a low-lying state had two or more unpaired electrons on separate atoms, one start with those opposed was tried as well. The values of HSE06+D3(BJ), rev-vdW-DF2, RPBE+D3(0) are single points at those structures, from r²SCAN+rVV10's lowest spin state and any of another total within 0.4 eV, and not their own minima or saddles. D3 is added by the library dftd3, with no three-body term. Each value under energies includes the change that r²SCAN+rVV10 gave on a shifted 4×4 k-mesh. The periodic cell is neutral, with one guest, and the sheet free-standing, with no substrate or field. Spin is collinear, with no spin–orbit coupling. Energies are static, with no zero-point or thermal terms, except where they say so.", "search": "The learned potential PET-MAD-S 1.6 proposed the structures. It relaxed the gas from 36 random places and turns within the sheet, each at a fixed height and within 3.3 Å of the defect's middle, and from ten above it. From 3 of the lowest of those in which the gas and the sheet stayed whole, it pulled the gas out to both sides, which gave 3 whole ways through. r²SCAN+rVV10 followed the lowest from end to end, by our own optimiser: each image was relaxed across the path, with a spring to its proposed place, and the saddles of any highest humps were then converged with no spring. A saddle's order was tested only in the gas's own vibrations. Minima were relaxed in r²SCAN+rVV10 with every atom free and the cell fixed. No way was tried on which the gas comes out in pieces or changes atoms with the sheet, and reactions weren't searched for, so a lower route or minimum may exist.", "lab_check": "This kind missed four of its five marks against measurements, in r²SCAN+rVV10, one of them only for want of two rates. The barriers out of bilayer silica's cage for Ar, Kr and Xe are 1% under, 11% over and 22% over those that we infer from release temperatures on Ru (Zhong et al., Adv. Funct. Mater. 29, 1806583), so their rise from Ar to Xe is 57% too steep. Ten wells on graphene are 19% deeper in all than values scaled from graphite's, and neon's twice as deep. Three wells' heights are within 4%. Of twelve measured limits on rates through perfect sheets, ten are met, and for two we have no rate. We found no measured barrier for a known vacancy, boundary or hole, so those are unchecked.", "known_errors": "The search can miss a lower path or minimum. Eight random cases were searched again, harder and from another seed: seven gave the same within 2 meV, and one a top 16% higher. In cells 1.8 times as large, three cases on graphene and h-BN had tops and wells within 7%. The other functionals are at the main one's lattice constant, so part of their spread is strain. In graphene and h-BN, RPBE gains about 0.8 eV for each Å by which the sheet's bonds lengthen in all, which can be most of a low barrier, and rev-vdW-DF2 a third of that. On the chalcogenides that turns the relaxations' noise into up to 0.01 eV, or all of helium's well. ", "definitions": "Energies count from the free, relaxed gas and the empty sheet, unless they say otherwise. The path runs from above the sheet to below it. A height is that of the gas's centre of mass over the sheet's middle plane, as that lies about the opening. A well is a minimum in which the gas is whole, and none of its atoms lies within 1.2 times their covalent radii's sum of one of the sheet's. A minimum that fails that test counts as bonded, but for a noble gas's. The energy that is simply called the well's is that of the lowest before the path's first hump, or where the faces are alike, of any deeper one after its last, whose mirror image would come first. One within the opening is any between the first and last humps, and can lie outside the sheet. The contacts are the shortest, and the tightest for the atoms' covalent radii, and needn't be whole shells. An element's widening is the mean move, away from the gas and within the sheet's plane, of its atom that is nearest to the gas and any up to 0.3 Å further.", "empty_sheet": {"cell": "C86H8", "lattice_constant_A": 2.456, "faces_are_alike": true, "widest_straight_channel_radius_to_the_nuclei_A": 2.15, "buckling_A": 0.02, "cell_moment_muB": 0, "about": "This is the lowest form that was found from starts near the plain cut. One whose atoms have hopped to other sites could be lower.", "largest_move_as_the_opening_relaxed_A": 0.33}, "free_gas": {"bonds_A": ["C–H 1.090", "C–H 1.090", "C–H 1.090", "C–H 1.090"], "moment_muB": 0}, "energies": {"top_over_the_free_gas_eV": {"r²SCAN+rVV10": 0.43, "HSE06+D3(BJ)": 0.55, "rev-vdW-DF2": 0.36, "RPBE+D3(0)": 0.09}, "well_over_the_free_gas_eV": {"r²SCAN+rVV10": -0.155, "HSE06+D3(BJ)": -0.151, "rev-vdW-DF2": -0.132, "RPBE+D3(0)": -0.174}, "top_over_the_well_eV": {"r²SCAN+rVV10": 0.59, "HSE06+D3(BJ)": 0.7, "rev-vdW-DF2": 0.49, "RPBE+D3(0)": 0.27}}, "agreement": {"top_over_the_free_gas": "The 4 functionals span 0.46 eV (107% of r²SCAN+rVV10's value), and agree on the sign.", "well_over_the_free_gas": "The 4 functionals span 0.042 eV (27% of r²SCAN+rVV10's value), and agree on the sign.", "note": "At the top the sheet's bonds are 0.50 Å longer in all than when it is empty. By a fit across our cases, that alone lowers RPBE+D3(0)'s value by about 0.4 eV, as the sheet isn't at its own lattice constant, so the spread here isn't that of the fully relaxed methods."}, "the_gas's_vibrations_per_cm": {"about": "Harmonic, with the sheet held still, and negative where imaginary. Those under about 100 are within the noise.", "free": [1318, 1319, 1320, 1554, 1557, 3023, 3142, 3143, 3145], "at_the_top": [-27, 92, 187, 238, 295, 1305, 1326, 1330, 1548, 1561, 3038, 3136, 3180, 3253], "along_the_path": -119}, "what_zero_point_energy_would_add_to_the_top_eV": 0.063, "rates": {"about": "Passages a second through one opening, from the gas at 1 bar, by harmonic transition-state theory with no tunnelling: the prefactor times exp(−top/kT). The prefactor has the ideal gas's free energy, and its vibrations and zero-point energy, free and at the top, with the sheet held still and soft or imaginary modes taken as at least 50 cm⁻¹. It counts one saddle, however many alike there are, and assumes that the opening is empty, so it's rough, by a factor of ten or more. A method whose rate would exceed that at which the gas arrives at the channel is left out.", "at_25_C": {"the_gas's_entropy_J_per_mol_K": 186, "log10_of_arrivals_per_s": 8.7, "log10_of_the_prefactor_per_s": 5.4, "log10_of_the_rate_per_s": {"r²SCAN+rVV10": -1.9, "HSE06+D3(BJ)": -3.9, "rev-vdW-DF2": -0.7, "RPBE+D3(0)": 3.9}, "spread_in_decades": 7.8}, "at_400_C": {"the_gas's_entropy_J_per_mol_K": 222, "log10_of_arrivals_per_s": 8.6, "log10_of_the_prefactor_per_s": 6.2, "log10_of_the_rate_per_s": {"r²SCAN+rVV10": 3.0, "HSE06+D3(BJ)": 2.1, "rev-vdW-DF2": 3.6, "RPBE+D3(0)": 5.6}, "spread_in_decades": 3.4}}, "well_before_the_top": {"height_A": 2.08, "from_the_axis_A": 0.3, "own_bonds_A": ["C–H 1.091", "C–H 1.090", "C–H 1.092", "C–H 1.090"], "closest_contacts_A": ["H to H 2.38", "H to H 2.41", "H to H 2.41", "H to H 2.44", "C to H 2.94", "C to H 2.96"], "bader_charge_e": 0.0, "largest_move_of_a_sheet_atom_A": 0.21, "cell_moment_muB": 0}, "top_of_the_path": {"height_A": 0.25, "from_the_axis_A": 0.17, "own_bonds_A": ["C–H 1.090", "C–H 1.079", "C–H 1.085", "C–H 1.090"], "closest_contacts_A": ["H to H 1.86", "H to H 1.87", "H to H 1.95", "H to H 1.96", "H to C 2.48", "H to C 2.49"], "bader_charge_e": 0.0, "widening_A": {"H": 0.14, "C": 0.08}, "largest_move_of_a_sheet_atom_A": 1.23, "cell_moment_muB": 0, "energy_of_deforming_the_sheet_alone_eV": 0.27}, "path": {"about": "In r²SCAN+rVV10 on the quicker settings and the coarser mesh, with the smearing's entropy. Here energies count from the first image, in which the gas is already near the sheet, at about -0.06 eV from the free gas. The images include the saddles that were climbed. The others are only roughly relaxed, on springs, and can lie a few per cent over those. Of two humps that mirror each other only one was climbed.", "images_height_A": [3.66, 3.12, 2.58, 2.03, 1.59, 1.2, 0.62, 0.25, -0.23, -0.71, -1.17, -1.56, -2.03, -2.57, -3.12, -3.66], "images_eV": [0.0, -0.03, -0.07, -0.09, -0.06, 0.02, 0.31, 0.47, 0.41, 0.26, 0.04, -0.06, -0.09, -0.07, -0.03, 0.0], "saddles": [{"height_A": 0.25, "eV": 0.47}]}, "structures": {"about": "Cartesian positions in Å, from r²SCAN+rVV10, of the guest and then of 30 of the sheet's atoms about its way.", "cell": [[14.736, 8.508, 0.0], [-14.736, 8.508, 0.0], [0.0, 0.0, 14.0]], "empty": ["C 3.09 -1.78 -0.01", "C 4.32 -2.49 0.00", "C 3.11 -0.38 -0.01", "C 4.28 0.34 -0.01", "C -3.09 1.78 0.01", "C -1.88 2.50 0.01", "C -1.85 3.88 0.00", "C -0.60 4.61 0.00", "C 0.62 3.96 0.00", "C 3.12 2.51 0.00", "C 4.29 1.79 0.00", "C 1.84 4.62 0.00", "C 3.09 3.90 0.00", "C -1.84 -4.62 0.00", "C -0.62 -3.96 0.00", "C 0.60 -4.61 0.00", "C 1.85 -3.88 0.00", "C 1.88 -2.50 -0.01", "C -4.29 -1.79 0.00", "C -3.12 -2.51 0.00", "C -4.28 -0.34 0.01", "C -3.11 0.38 0.01", "H -0.62 -2.88 0.00", "H -2.19 -1.97 0.01", "H -2.14 -0.12 0.01", "H -0.97 1.91 0.01", "H 0.62 2.88 0.00", "H 2.19 1.97 0.00", "H 2.14 0.12 -0.01", "H 0.97 -1.91 -0.01"], "well_before_the_top": ["C -0.03 -0.29 2.04", "H -0.45 -1.29 2.17", "H -0.67 0.44 2.53", "H 0.03 -0.06 0.97", "H 0.97 -0.26 2.46", "C 3.09 -1.79 -0.13", "C 4.32 -2.49 -0.07", "C 3.11 -0.38 -0.16", "C 4.28 0.34 -0.08", "C -3.09 1.78 0.03", "C -1.89 2.50 0.03", "C -1.85 3.88 0.04", "C -0.60 4.61 0.04", "C 0.62 3.96 0.05", "C 3.12 2.51 -0.01", "C 4.29 1.79 -0.04", "C 1.84 4.62 0.04", "C 3.09 3.90 0.02", "C -1.84 -4.62 0.00", "C -0.62 -3.95 -0.03", "C 0.60 -4.61 -0.05", "C 1.85 -3.88 -0.09", "C 1.89 -2.50 -0.16", "C -4.29 -1.79 0.03", "C -3.12 -2.51 0.04", "C -4.28 -0.34 0.04", "C -3.11 0.38 0.03", "H -0.61 -2.88 -0.03", "H -2.19 -1.97 0.06", "H -2.15 -0.12 0.01", "H -0.97 1.92 0.02", "H 0.62 2.88 0.07", "H 2.19 1.97 0.00", "H 2.15 0.12 -0.22", "H 0.97 -1.92 -0.22"], "top_of_the_path": ["C 0.15 -0.09 0.26", "H 0.06 -1.05 0.75", "H -0.79 0.44 0.30", "H 0.40 -0.22 -0.78", "H 0.93 0.49 0.76", "C 3.14 -1.81 -0.79", "C 4.34 -2.51 -0.48", "C 3.19 -0.40 -0.89", "C 4.32 0.33 -0.58", "C -3.14 1.81 0.81", "C -1.94 2.56 0.92", "C -1.87 3.90 0.59", "C -0.61 4.61 0.40", "C 0.60 3.94 0.28", "C 3.11 2.50 -0.30", "C 4.30 1.78 -0.40", "C 1.82 4.60 0.08", "C 3.07 3.88 -0.10", "C -1.83 -4.60 -0.11", "C -0.61 -3.94 -0.31", "C 0.61 -4.61 -0.41", "C 1.87 -3.90 -0.58", "C 1.94 -2.55 -0.89", "C -4.30 -1.78 0.40", "C -3.11 -2.49 0.27", "C -4.32 -0.33 0.59", "C -3.19 0.40 0.92", "H -0.61 -2.86 -0.39", "H -2.18 -1.94 0.32", "H -2.30 -0.12 1.23", "H -1.04 2.05 1.22", "H 0.60 2.86 0.33", "H 2.18 1.96 -0.38", "H 2.28 0.12 -1.17", "H 1.04 -2.03 -1.17"]}, "run_times": ["r²SCAN+rVV10 relaxations of the perfect sheet's unit in VASP, at eight lattice constants (2 atoms): 292 s on 8 vCPUs (AMD EPYC).", "starting structures, relaxed by the learned potential PET-MAD-S 1.6, 2 runs (94 atoms): 113 to 251 s each on 4 vCPUs (AMD EPYC).", "r²SCAN+rVV10 relaxation in VASP, with any trials of other spin states, 7 runs (94 to 99 atoms): 1,647 to 9,699 s each on 16 vCPUs (AMD EPYC, Intel Xeon).", "r²SCAN+rVV10 relaxation in VASP, with any trials of other spin states (5 atoms): 128 s on 8 vCPUs (AMD EPYC).", "a search for resting places and paths, by the learned potential PET-MAD-S 1.6 (99 atoms): 716 s on 8 vCPUs (Intel Xeon).", "r²SCAN+rVV10 relaxation of one image across its path, in VASP, 16 runs (99 atoms): 375 to 1,764 s each on 16 vCPUs (AMD EPYC, Intel Xeon).", "r²SCAN+rVV10 search for a saddle in VASP, with the guest's vibrations and any trials of other spin states there (99 atoms): 7,364 s on 16 vCPUs (Intel Xeon).", "single points in VASP, with any trials of other spin states, by r²SCAN+rVV10, rev-vdW-DF2, RPBE+D3(0), 3 runs (94 to 99 atoms): 7,424 to 10,741 s each on 16 vCPUs (AMD EPYC, Intel Xeon).", "single points in VASP, with any trials of other spin states, by r²SCAN+rVV10, HSE06+D3(BJ), 3 runs (94 to 99 atoms): 3,631 to 3,900 s each on 32 vCPUs (AMD EPYC, Intel Xeon).", "single points in VASP, with any trials of other spin states, by r²SCAN+rVV10 (94 atoms): 2,171 s on 16 vCPUs (AMD EPYC).", "the guest's vibrations by finite differences, in r²SCAN+rVV10, in VASP (5 atoms): 1,529 s on 8 vCPUs (AMD EPYC).", "single points in VASP, with any trials of other spin states, by r²SCAN+rVV10, rev-vdW-DF2, RPBE+D3(0) (5 atoms): 248 s on 8 vCPUs (Intel Xeon).", "single points in VASP, with any trials of other spin states, by r²SCAN+rVV10, HSE06+D3(BJ) (5 atoms): 135 s on 8 vCPUs (AMD EPYC).", "single points in VASP, with any trials of other spin states, by r²SCAN+rVV10 (5 atoms): 59 s on 8 vCPUs (Intel Xeon)."]}